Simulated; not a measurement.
{"formula": "ZrSnSe3", "space_group": "C2/m", "property": "orbital make-up of the electronic states", "method": {"name": "r²SCAN+rVV10, with Löwdin's projections of the states", "program": "our DFT code", "known_error": "In our tests on 61 crystals, our DFT code and VASP agreed within 0.05 eV on a centre and 1 point on a share nine times in ten, but another choice of orbitals often changes a share by 10 to 60% of itself, and typically moves a centre by 0.1 eV, or by 0.3 for an early metal's d and 0.7 for a metal's p."}, "notes": ["Our DFT code projects the states on free atoms' orbitals, made orthogonal by Löwdin's method, and our own script averages over energy, so counts and shares are approximate.", "A shell's centre is the mean energy of the middle 80% of its filled states, over all its element's atoms, and its marks are the means around their 10% and 90% points. Its count includes its share of the bonds, so a formally empty shell has one too.", "Energies are from the valence-band top, and states are counted down to −17 eV. A shell may have gaps between its marks, so its centre is a mean and needn't be a level. Weight in a distant band can pull a mark far out, and the centre too.", "The shares of the highest filled and the lowest empty state are means over any states that are degenerate with them. Those within 0.3 eV can differ, since a flatter band nearby can outweigh that state.", "The rest of the states lies in shells that aren't named, such as most elements' outer s, or in no orbital, as between the atoms. Most metals' empty p shells aren't projected on, so their neighbours' counts and shares take in part of that weight.", "These states are calculated without spin–orbit coupling, which would split Se 4p and Sn 5p."], "caution": "The crystal's structure or ground state is in some doubt; see the notes after the results.", "structure": {"cell": {"a": 17.566, "b": 3.862, "c": 10.087, "beta": 122.13}, "sites": [["Zr", "4i", 0.1663, 0, 0.3127], ["Sn", "4i", 0.3691, 0, 0.1746], ["Se", "4i", 0.1737, 0, 0.0424], ["Se", "4i", 0.2036, 0, 0.6033], ["Se", "4i", 0.4517, 0, 0.7917]], "relaxed_in": "r²SCAN+rVV10", "starting_structure": "a calculated one from the Alexandria database"}, "values": {"filled_shells": {"Zr 4d": {"electrons_per_atom": 2.7, "centre_eV": null, "lower_mark_eV": null, "upper_mark_eV": -1.1}, "Sn 5s": {"electrons_per_atom": 1.8, "centre_eV": -5.59, "lower_mark_eV": -8.8, "upper_mark_eV": -0.9}, "Sn 5p": {"electrons_per_atom": 1.8, "centre_eV": null, "lower_mark_eV": null, "upper_mark_eV": -1.0}, "Se 4p": {"electrons_per_atom": 4.5, "centre_eV": -2.52, "lower_mark_eV": -4.7, "upper_mark_eV": -0.9}}, "shares_within_0.3_eV_of_the_valence_band_top_percent": {"Se 4p": 72, "Sn 5s": 12, "Sn 5p": 9, "Zr 4d": 5, "the rest": 2}, "shares_within_0.3_eV_of_the_conduction_band_bottom_percent": {"Zr 4d": 66, "Sn 5p": 15, "Se 4p": 12, "the rest": 7}, "shares_of_the_highest_filled_state_percent": {"Se 4p": 77, "Sn 5s": 8, "Zr 4d": 7, "Sn 5p": 6, "the rest": 2}, "shares_of_the_lowest_empty_state_percent": {"Zr 4d": 73, "Sn 5p": 13, "Se 4p": 8, "the rest": 7}}, "ground_state": {"method": "r²SCAN+rVV10", "program": "our DFT code", "energy_above_hull_meV_per_atom": 84, "magnetic_order": "none"}, "notes_on_the_results": {"notes": ["Part of Zr 4d lies far down, among the s bands, which pull its lower mark down to −9.0 eV, and can pull its centre too, which comes out at −3.03 eV, so neither is given as a value.", "Part of Sn 5p lies far down, among the s bands, which pull its lower mark down to −12.0 eV, and can pull its centre too, which comes out at −3.63 eV, so neither is given as a value.", "The remaining notes are on the crystal's structure and ground state.", "The crystal lies 84 meV per atom above another structure of this formula, one built by analogy with a form of ZrSnS₃, in space group Pnma.", "At its size, the gap in r²SCAN+rVV10 is typically 20 to 40% too narrow, by our tests, and can be under half the real one."]}, "run_times": {"this_property": ["Our DFT code, r²SCAN+rVV10 single point with density of states (10 atoms, 8×8×8 k-mesh, 15×15×15 k-mesh for the density of states): 2.0 min on 16 vCPUs (AMD EPYC)."]}}